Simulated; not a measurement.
{"formula": "CsSmS2", "space_group": "R-3m", "property": "band gap under pressure", "method": {"name": "r²SCAN+rVV10, from cells of slightly less and more volume with the shape and atoms relaxed, at 0 K", "program": "our DFT code", "known_error": "In our tests of r²SCAN on nine mostly stiff crystals without moments, the gap's dE/d ln V was on average 1.0 eV from the measured one and its dE/dP 7 meV per GPa, though a soft crystal's error per GPa can be many times that; none of those tests used our PAW files with 4f in the core."}, "notes": ["With 4f held in the core, the band edges are those of the other electrons, and the real crystal may have a 4f level between them.", "The remaining notes are on the crystal's structure and ground state.", "Sm is calculated as trivalent, with its 4f electrons held in the core, so their moment and levels are left out. Its PAW file is pslibrary's, regenerated with an added f projector that was set by agreement with VASP.", "Sm's empty 4f level may really lie below the conduction band, and narrow the gap.", "The gap in r²SCAN+rVV10 is usually too narrow, unless a real 4f level lies inside it."], "structure": {"cell": {"a": 4.146, "c": 24.129}, "sites": [["Cs", "3a", 0, 0, 0], ["Sm", "3b", 0, 0, 0.5], ["S", "6c", 0, 0, 0.2288]], "relaxed_in": "r²SCAN+rVV10", "starting_structure": "a calculated one from the Materials Project"}, "values": {"gap_slope_with_pressure_meV_per_GPa": -41.2, "gap_slope_with_log_volume_eV": 1.89, "least_direct_gap_slope_with_log_volume_eV": 1.77, "hydrostatic_bulk_modulus_GPa": 45.7}, "ground_state": {"method": "r²SCAN+rVV10", "program": "our DFT code", "energy_above_hull_meV_per_atom": 0, "band_gap_eV": 2.39, "magnetic_order_without_4f_moments": "none"}, "notes_on_the_results": {"notes": ["With 2% less and more volume (steps of 0.02 in ln V), and the shape and atoms relaxed, the pressure changes by +0.96 and −0.87 GPa, which is a bulk modulus of 45.7 GPa. Each 1% of volume changes a by 0.34% and c by 0.31%.", "The r²SCAN+rVV10 gap changes by −39 meV when squeezed and by +36 meV when stretched, so dE/d ln V is 1.89 eV and dE/dP is −41.2 meV per GPa.", "The least direct gap changes by −38 meV when squeezed and by +33 meV when stretched, so its dE/d ln V is 1.77 eV and its dE/dP is −38.8 meV per GPa."]}, "run_times": {"this_property": ["Our DFT code, r²SCAN+rVV10 relaxation in a fixed cell, 5 runs (4 atoms, 392 k-points): from 9 s (1 step) to 16 s (3 steps) on 4 vCPUs (AMD EPYC), summing to 62 s.", "Our DFT code, r²SCAN+rVV10 single point with band energies, 3 runs (4 atoms, 100 k-points, bands at 39 k-points): 5 to 9 s each on 4 vCPUs (AMD EPYC), summing to 19 s.", "Together these used 5.4 vCPU-minutes."]}}